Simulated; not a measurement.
{"formula": "Ag2In2SiS6", "space_group": "Cc", "property": "lattice thermal conductivity", "of": {"temperature_K": 600}, "method": {"name": "the phonons' Boltzmann equation with three-phonon, four-phonon and isotope scattering, and wave-like tunnelling between branches, on forces from r²SCAN", "program": "The DFT code, phono3py 4.13 and FourPhonon 1.3, with our own scripts for the force constants", "known_error": "In our tests near 300 K, some in PBEsol, crystals that were too anharmonic for this method or had imaginary modes came out at 0.3 to 4 times the measured value."}, "notes": ["The crystal is taken as perfectly ordered, and any mixing of its elements on one kind of site, as in a solid solution, would usually lower the conductivity, and greatly if their masses differ widely.", "An element's sites are numbered in the order in which the structure lists them.", "Wavevectors q are in the reciprocal axes of the conventional cell.", "The remaining notes are on the crystal's structure and ground state.", "r²SCAN puts Cu's and Ag's filled d levels too high, so such a compound's gap is typically 0.6 to 1.1 eV too narrow, and can close."], "caution": "Some of these results are doubtful; see the notes after them.", "structure": {"cell": {"a": 12.247, "b": 7.209, "c": 12.225, "beta": 109.39}, "sites": [["Ag", "4a", 0, 0.0871, 0], ["Ag", "4a", 0.1998, 0.2908, 0.6515], ["In", "4a", 0.019, 0.4055, 0.3023], ["In", "4a", 0.3388, 0.0616, 0.0001], ["Si", "4a", 0.2722, 0.2327, 0.2445], ["S", "4a", 0.0087, 0.2633, 0.4838], ["S", "4a", 0.2021, 0.2564, 0.0613], ["S", "4a", 0.2011, 0.003, 0.7994], ["S", "4a", 0.2231, 0.474, 0.3183], ["S", "4a", 0.393, 0.2293, 0.6156], ["S", "4a", 0.4551, 0.2401, 0.2957]], "relaxed_in": "r²SCAN", "starting_structure": "a calculated one from the Materials Project"}, "values": {"conductivity_W_per_m_K": null}, "ground_state": {"method": "r²SCAN", "program": "dft", "energy_above_hull_meV_per_atom": 0, "magnetic_order": "none"}, "notes_on_the_results": {"notes": ["The conductivity isn't settled, since at 600 K the calculated widths of its phonons are on average 12.4% of their frequencies, and we trust this perturbation theory only up to 8%. Without four-phonon scattering, whose calculated rates are unsure once they are so high, the mean width would be 7.1%. The fitted force constants give no imaginary phonon.", "The solution itself came to 0.40 W/(m K), as a mean over directions. That and the figures below may be far off, and count as no values. In our tests, crystals that were too anharmonic mostly came out at 0.4 to 0.9 times their measured conductivities, but CuI at 4 times. The force constants were fitted to the forces in 142 randomly displaced supercells, with Born charges found by perturbation theory with r²SCAN.", "By direction, the solution came to 0.41 W/(m K) along a, 0.32 along b and 0.47 along c, and its principal values are 0.32, 0.40 and 0.47. The lowest lies along b.", "The heat capacity is 1.74 MJ/(m³ K). In displacements as large as classical thermal motion's, the cubic forces are 28% of the harmonic ones. The strongest bonds set that figure, which says little of a loosely held atom. Over all the modes, most of which carry little heat, the phonons' widths are on average 12.4% of their frequencies, and would be 7.1% without four-phonon scattering. Four-phonon collisions make 34% of the scattering of those that carry the heat.", "Half of the heat is carried by phonons below 17 cm⁻¹, and nine tenths below 93, in a spectrum that reaches 564 and whose widest gap runs from 412 to 508. Half is carried by free paths of over 18 nm, in modes that hold 0.17% of the heat capacity. Half is carried by phonons that are faster than 1.7 km/s, and half by those that live longer than 8.8 ps. These medians follow whichever modes still carry the heat, so more scattering can raise them.", "By frequency, in steps of 50 cm⁻¹ from zero, the shares of the heat are 86, 5, 2, 0, 0, 1 and 1%, with 4% above 350. By branch, counted from the lowest at each wavevector, the first 6 carry 36, 37, 10, 1, 0 and 0%, and the other 60 together 16%.", "These are the 8 modes with the largest shares of the heat on this mesh of 350 wavevectors, each with its number of equivalent wavevectors, its frequency, speed and lifetime, and their joint share: branch 2 at q = (0, 0, 1/5), ×2, 12 cm⁻¹, 2.0 km/s, 56 ps, 8.6%; branch 1 at q = (0, 0, 1/5), ×2, 11 cm⁻¹, 1.9 km/s, 48 ps, 6.5%; branch 1 at q = (1/5, 0, −1/5), ×2, 13 cm⁻¹, 1.9 km/s, 28 ps, 4.0%; branch 1 at q = (1/5, 0, 0), ×2, 10 cm⁻¹, 1.6 km/s, 38 ps, 3.9%; branch 2 at q = (1/5, 0, 0), ×2, 12 cm⁻¹, 2.1 km/s, 22 ps, 3.8%; branch 1 at q = (0, 1/7, 0), ×2, 11 cm⁻¹, 1.6 km/s, 25 ps, 3.1%; branch 2 at q = (0, 1/7, 1/5), ×4, 17 cm⁻¹, 1.8 km/s, 13 ps, 3.1%; branch 2 at q = (0, 1/7, 0), ×2, 14 cm⁻¹, 2.0 km/s, 15 ps, 2.9%. The modes nearest Γ also stand for the longer waves that the mesh misses, so their shares, and those of the lowest frequencies, depend on the mesh. The four-phonon rates are sampled at random, so the lifetime and share of a mode that is scattered mostly that way can be far off.", "It would be 34% higher without four-phonon scattering, the same with one isotope of each element, and the same by relaxation times. Tunnelling between modes gives 50% of it, or 0.20 W/(m K), which is left out of the shares of the heat above. Our own correction for the longest sound waves, which phono3py's mesh samples poorly, gives 12% of the conductivity. In grains of 100 nm, whose walls scatter every phonon, it is 0.35 W/(m K), or 87% as much. That includes 0.20 W/(m K) of tunnelling, which was calculated again with the walls' scattering added to the modes' widths. Of the heat in those grains, tunnelling aside, half is carried below 21 cm⁻¹ and nine tenths below 136, and the lowest three branches carry 77%. With tunnelling, the conductivity within such a grain is 0.37 W/(m K) along a, 0.30 along b and 0.39 along c. Tunnelling isn't calculated again for the mean values without four-phonon scattering and with one isotope of each element, but is held at 0.20 W/(m K).", "By the fitted force constants, the lowest optical mode at Γ is 34 cm⁻¹, with 82% of its kinetic energy on Ag (64% on Ag2 and 17% on Ag1); and the lowest mode of the waves that double the cell, at q = (0, 0, 1/2), is 24 cm⁻¹, with 51% of its kinetic energy on Ag (33% on Ag2 and 19% on Ag1), 24% on In (12% on In2 and 11% on In1) and 22% on S. Under 40 cm⁻¹ the fit can be off by tens of cm⁻¹, and can hide a weak instability. A mode can be low because its atoms are heavy, so these shares needn't show which atom is held most loosely.", "At 600 K its phonons are strongly damped. Heat then also shifts their frequencies, which is left out, and can change the value by a third or more.", "A separate calculation of its harmonic spectrum, by frozen waves, found no imaginary mode at its own wavevectors."]}, "run_times": {"this_property": ["Drawing of randomly displaced supercells: 4 s on 4 vCPUs (AMD EPYC).", "r²SCAN single point, 146 runs: from 12 s (66 atoms, 6 k-points) to 50 s (110 atoms, 8 k-points) on 16 vCPUs (AMD EPYC), summing to 55 min.", "r²SCAN DFPT permittivity and Born charges with their ground state (22 atoms, 63 k-points, further k-points of its own for the field's response): 1.9 min on 16 vCPUs (AMD EPYC).", "phono3py and FourPhonon, phonon Boltzmann transport with three-phonon scattering and randomly sampled four-phonon processes, after a fit of force constants to given forces (22 atoms, 350 three-phonon q-points): 17 min on 16 vCPUs (AMD EPYC).", "Together these used 20 vCPU-hours."]}}